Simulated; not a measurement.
{"formula": "LiCaBiCl6", "space_group": "P-31c", "property": "orbital make-up of the electronic states", "method": {"name": "r²SCAN+rVV10, with Löwdin's projections of the states", "program": "our DFT code", "known_error": "In our tests on 61 crystals, our DFT code and VASP agreed within 0.05 eV on a centre and 1 point on a share nine times in ten, but another choice of orbitals often changes a share by 10 to 60% of itself, and typically moves a centre by 0.1 eV, or by 0.3 for an early metal's d and 0.7 for a metal's p."}, "notes": ["Our DFT code projects the states on free atoms' orbitals, made orthogonal by Löwdin's method, and our own script averages over energy, so counts and shares are approximate.", "A shell's centre is the mean energy of the middle 80% of its filled states, over all its element's atoms, and its marks are the means around their 10% and 90% points. Its count includes its share of the bonds, so a formally empty shell has one too.", "Energies are from the valence-band top, and states are counted down to −17 eV. A shell may have gaps between its marks, so its centre is a mean and needn't be a level. Weight in a distant band can pull a mark far out, and the centre too.", "The shares of the highest filled and the lowest empty state are means over any states that are degenerate with them. Those within 0.3 eV can differ, since a flatter band nearby can outweigh that state.", "The rest of the states lies in shells that aren't named, such as most elements' outer s, or in no orbital, as between the atoms. Most metals' empty p shells aren't projected on, so their neighbours' counts and shares take in part of that weight.", "The empty d shell of Ca is projected on for the shares, and not for the counts.", "The d shell of Ca is wide enough to take in part of the neighbours' states, so its weight in the filled states can be too high.", "These states are calculated without spin–orbit coupling, which would split Bi 6p.", "The remaining notes are on the crystal's structure and ground state.", "Without spin–orbit coupling, the gap in r²SCAN+rVV10 of a compound of Pb, Bi or Po can be far wider than the real one, as it is in PbTe and Bi₂Te₃.", "With spin–orbit coupling a gap in r²SCAN+rVV10 is usually too narrow, so it needn't be nearer the real one than the gap without."], "structure": {"cell": {"a": 6.789, "c": 11.605}, "sites": [["Li", "2b", 0, 0, 0], ["Ca", "2c", "1/3", "2/3", 0.25], ["Bi", "2d", "2/3", "1/3", 0.25], ["Cl", "12i", 0, 0.3301, 0.6211]], "relaxed_in": "r²SCAN+rVV10", "starting_structure": "a calculated one from the Alexandria database"}, "values": {"filled_shells": {"Bi 6s": {"electrons_per_atom": 2.0, "centre_eV": -8.63, "lower_mark_eV": -12.6, "upper_mark_eV": -1.2}, "Bi 6p": {"electrons_per_atom": 1.8, "centre_eV": null, "lower_mark_eV": null, "upper_mark_eV": -2.5}, "Cl 3p": {"electrons_per_atom": 5.6, "centre_eV": -1.51, "lower_mark_eV": -3.0, "upper_mark_eV": -0.4}}, "shares_within_0.3_eV_of_the_valence_band_top_percent": {"Cl 3p": 84, "Bi 6s": 14, "Ca 3d": 2, "the rest": 1}, "shares_within_0.3_eV_of_the_conduction_band_bottom_percent": {"Bi 6p": 63, "Cl 3p": 24, "Ca 3d": 1, "the rest": 12}, "shares_of_the_highest_filled_state_percent": {"Cl 3p": 84, "Bi 6s": 13, "Ca 3d": 2, "the rest": 1}, "shares_of_the_lowest_empty_state_percent": {"Bi 6p": 64, "Cl 3p": 22, "the rest": 14}}, "ground_state": {"method": "r²SCAN+rVV10", "program": "our DFT code", "energy_above_hull_meV_per_atom": 32, "magnetic_order": "none"}, "notes_on_the_results": {"notes": ["Part of Bi 6p lies far down, among the s bands, which pull its lower mark down to −13.8 eV, and can pull its centre too, which comes out at −4.39 eV, so neither is given as a value."]}, "run_times": {"this_property": ["Our DFT code, r²SCAN+rVV10 single point with density of states, 2 runs (18 atoms, 75 k-points, 500-point k-mesh for the density of states): 27 to 38 s each on 16 vCPUs (Intel Xeon).", "Of these, the runs added for the analysis of the shells (methods run: r²SCAN+rVV10) used 10 vCPU-minutes.", "Of these, the runs added for the analysis of the band edges (methods run: r²SCAN+rVV10) used 7.2 vCPU-minutes.", "A calculation may also rest on runs that weren't added for it."]}}